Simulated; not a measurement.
{"formula": "BP", "space_group": "F-43m", "property": "an error bar on a formation energy", "method": {"name": "BEEF-vdW's ensemble, starting from the crystal as relaxed in r²SCAN", "program": "VASP 6.6.1", "settings": {"compare": "elements"}, "run_in": "BEEF-vdW", "as_run": ["Energies in BEEF-vdW, by VASP. Each spread is one standard deviation over its ensemble of functionals, with the structures and densities held.", "The crystal was relaxed again in BEEF-vdW, and its volume grew by 0.9%."], "by_quantity": ["formation energy: BEEF-vdW, with its ensemble's spread"], "in_general": "The crystal, its elements and competing phases are relaxed in BEEF-vdW, a trained functional with an ensemble of variants (Wellendorff et al., 2012). Of our 124 nonmagnetic compounds, 65% had a measured enthalpy within one spread. BEEF-vdW's formation enthalpies were 0.18 eV per atom too shallow for insulators, 0.12 for carbides, nitrides and borides, and about right for intermetallics. The spread misses errors that all variants share, as in NiO. VASP gives the energies, their parts, forces and stresses, and ASE makes the ensemble's members from the parts. Our own scripts step the structures to their minima, take differences between phases, and work out the members' spread and shares."}, "notes": ["Energies in BEEF-vdW, by VASP. Each spread is one standard deviation over its ensemble of functionals, with the structures and densities held.", "It wasn't set against any competing phase."], "structure": {"cell": {"a": 4.537}, "sites": [["B", "4a", 0, 0, 0], ["P", "4c", 0.25, 0.25, 0.25]], "relaxed_in": "r²SCAN", "starting_structure": "a measured one from the Crystallography Open Database"}, "values": {"formation_energy_in_BEEF-vdW_in_eV_per_atom": -0.436, "spread_of_the_formation_energy_over_BEEF-vdW's_ensemble_in_eV_per_atom": 0.043}, "notes_on_the_results": {"notes": ["The crystal was relaxed again in BEEF-vdW, and its volume grew by 0.9%.", "Formation energy: −0.436 eV per atom, with a spread of 0.043, from α-rhombohedral B (space group R-3m) and black P (space group Cmce; measured enthalpies start from red P or else from white P, which lies higher)."], "on_the_method": {"uncertainty_of_the_calculation": {"formation energy": "0.04 eV per atom"}}}, "run_times": {"this_calculation": ["VASP, BEEF-vdW single point, 2 runs (2 atoms): 6 s (6×6×6 k-mesh, light settings) and 6 s (9×9×9 k-mesh) on 16 vCPUs (AMD EPYC).", "The learned potential PET-OMat, finite-difference Hessian to precondition DFT's relaxation (2 atoms): 7 s on 4 vCPUs (AMD EPYC).", "VASP, BEEF-vdW relaxation (2 atoms, 6×6×6 k-mesh, 3 steps): 12 s on 16 vCPUs (AMD EPYC).", "VASP, BEEF-vdW single point with its error ensemble, 3 runs: from 7 s (2 atoms, 9×9×9 k-mesh) to 36 s (12 atoms, 6×6×6 k-mesh) on 16 vCPUs (AMD EPYC), summing to 70 s.", "Together these used 26 vCPU-minutes."]}}